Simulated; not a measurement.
{"material": "Si₀.₃₁₂₅Ge₀.₆₈₇₅/Si₀.₁₈₇₅Ge₀.₈₁₂₅ on Ge(001)", "family": "junctions of silicon, germanium and tin", "design": {"substrate": "Ge", "face": "001", "first": "Si0.3125Ge0.6875", "second": "Si0.1875Ge0.8125"}, "junction": "Si₀.₃₁₂₅Ge₀.₆₈₇₅/Si₀.₁₈₇₅Ge₀.₈₁₂₅ on Ge(001)", "substrate": "Ge", "face": "001", "method": "VASP. Each layer is strained to the substrate's lattice and relaxed in r²SCAN+rVV10. Its band edges are HSE06's, plus the shift that spin–orbit coupling gives the valence edge in r²SCAN. A superlattice of the two, relaxed in r²SCAN, lines them up. An alloy's conduction edge is the centre of its lowest unfolded valley. Its valence edge comes from the centre of its cell's three top levels, split again by the standard three-band formula, with its parents' calculated splitting under this strain and the cell's own strength of spin–orbit coupling.", "check_against_measurements": {"summary": "Against 19 measured junctions on (001), the barrier for holes missed by 0.10 eV on average, which passed narrowly. Most were measured by only one laboratory each, 17 have pure silicon as one side, and only three differ in tin, by up to 10%. The four barriers for electrons all join silicon to alloys with at most 35% germanium, so those in germanium-rich or tin alloys are unchecked, as are junctions of germanium with its tin alloys, the (110) face and the gaps.", "properties": {"barrier for holes": {"bar": "met", "least_change_taken_as_resolved": "0.2 eV"}, "barrier for electrons": {"bar": "missed, with only four measured junctions against the six needed, though those were 0.05 eV off on average", "least_change_taken_as_resolved": "0.2 eV"}}}, "limits": "The atoms are at rest and the interfaces abrupt. Each layer is taken as coherent and uniform, whether or not it could be grown so. This method's gaps are mostly too small, by up to about 0.3 eV in cubic III–V compounds, 0.5 in cubic II–VI ones and 0.9 in ZnO, so it can close a narrow gap that is really open. Against the centre of the top levels in cells of 256 atoms, in r²SCAN without spin–orbit coupling, an alloy's valence edge was mostly within 0.04 eV, but up to 0.12 too low in alloys of very unlike anions, whose highest, partly localised level lay up to 0.18 above it. The small cell also mixes the valleys, so the conduction edge can lie 0.3 eV above the cell's lowest level, and is then uncertain by about 0.1.", "definition": "A barrier is the step in energy that a carrier meets in passing from the first layer into the second, as the mean of the superlattice's two interfaces. For electrons it is the second layer's conduction edge less the first's, and for holes the first layer's valence edge less the second's.", "barriers_eV": {"HSE06": {"electrons": 0.142, "holes": -0.053}, "HSE06 with spin–orbit coupling": {"electrons": 0.142, "holes": -0.071}}, "alignment_as_calculated": "of type II, with electrons in the first layer and holes in the second, whose edges lie 0.68 eV apart, though its smaller barrier is near enough to zero for the method's error to change the type", "first_layer": {"material": "Si0.3125Ge0.6875", "cell": "one special quasirandom structure of 32 atoms", "unstrained_a_by_Vegards_law_A": 5.582, "mean_strain_in_plane_percent": 1.22, "strain_along_growth_axis_percent": -1.11, "mean_tensile_stress_in_plane_GPa": 2.0, "mean_bond_lengths_A": {"Ge–Ge": 2.453, "Si–Ge": 2.413, "Si–Si": 2.375}, "band_gap_eV": {"HSE06": 0.791, "HSE06 with spin–orbit coupling": 0.753}, "HSE06_valleys_above_conduction_edge_eV": {"Δ": [0.24, 0.24, 0.0], "X": [0.36, 0.34, 0.11], "L": [0.24, 0.24, 0.24, 0.25], "Γ": [0.84]}, "splitting_of_top_two_valence_bands_from_its_parents_under_this_strain_eV": 0.125, "small_cells_own_highest_level_above_the_valence_edge_eV": 0.003, "structure_before_relaxing": {"cell_A": [[7.99, 0.0, 0.0], [0.0, 7.99, 0.0], [0.0, 0.0, 11.038]], "symbols": ["Si", "Si", "Ge", "Ge", "Si", "Ge", "Si", "Si", "Si", "Ge", "Ge", "Ge", "Ge", "Ge", "Si", "Ge", "Ge", "Ge", "Ge", "Si", "Ge", "Ge", "Ge", "Ge", "Ge", "Ge", "Ge", "Ge", "Ge", "Ge", "Si", "Si"], "positions_A": [[0.0, 0.0, 0.69], [1.998, 0.0, 2.07], [1.998, 1.998, 3.449], [0.0, 1.998, 4.829], [0.0, 0.0, 6.209], [1.998, 0.0, 7.588], [1.998, 1.998, 8.968], [0.0, 1.998, 10.348], [0.0, 3.995, 0.69], [1.998, 3.995, 2.07], [1.998, 5.993, 3.449], [0.0, 5.993, 4.829], [0.0, 3.995, 6.209], [1.998, 3.995, 7.588], [1.998, 5.993, 8.968], [0.0, 5.993, 10.348], [3.995, 0.0, 0.69], [5.993, 0.0, 2.07], [5.993, 1.998, 3.449], [3.995, 1.998, 4.829], [3.995, 0.0, 6.209], [5.993, 0.0, 7.588], [5.993, 1.998, 8.968], [3.995, 1.998, 10.348], [3.995, 3.995, 0.69], [5.993, 3.995, 2.07], [5.993, 5.993, 3.449], [3.995, 5.993, 4.829], [3.995, 3.995, 6.209], [5.993, 3.995, 7.588], [5.993, 5.993, 8.968], [3.995, 5.993, 10.348]]}, "structure_after_relaxing": {"cell_A": [[7.99, 0.0, 0.0], [0.0, 7.99, 0.0], [0.0, 0.0, 11.04]], "symbols": ["Si", "Si", "Ge", "Ge", "Si", "Ge", "Si", "Si", "Si", "Ge", "Ge", "Ge", "Ge", "Ge", "Si", "Ge", "Ge", "Ge", "Ge", "Si", "Ge", "Ge", "Ge", "Ge", "Ge", "Ge", "Ge", "Ge", "Ge", "Ge", "Si", "Si"], "positions_A": [[0.03, 0.026, 0.678], [1.975, 0.001, 2.035], [2.017, 1.966, 3.438], [0.004, 1.967, 4.86], [0.004, -0.007, 6.237], [1.97, 0.003, 7.625], [1.962, 1.994, 8.997], [0.031, 1.994, 10.377], [0.006, 3.969, 0.658], [1.97, 3.994, 2.042], [1.981, 6.024, 3.413], [0.009, 6.025, 4.854], [0.008, 4.004, 6.231], [1.997, 3.992, 7.648], [2.016, 5.997, 8.991], [0.005, 5.995, 10.357], [3.965, -0.031, 0.671], [6.017, 0.006, 2.03], [5.973, 1.992, 3.462], [3.99, 1.992, 4.825], [3.99, 0.027, 6.212], [6.018, -0.024, 7.603], [6.03, 1.989, 9.003], [3.965, 1.989, 10.327], [3.991, 4.025, 0.649], [6.021, 3.989, 2.036], [6.01, 5.997, 3.436], [3.987, 5.998, 4.815], [3.984, 3.968, 6.204], [5.99, 4.019, 7.623], [5.975, 6.001, 8.997], [3.991, 6.001, 10.307]]}}, "second_layer": {"material": "Si0.1875Ge0.8125", "cell": "one special quasirandom structure of 32 atoms", "unstrained_a_by_Vegards_law_A": 5.609, "mean_strain_in_plane_percent": 0.73, "strain_along_growth_axis_percent": -0.67, "mean_tensile_stress_in_plane_GPa": 1.2, "mean_bond_lengths_A": {"Ge–Ge": 2.45, "Si–Ge": 2.412, "Si–Si": 2.372}, "band_gap_eV": {"HSE06": 0.881, "HSE06 with spin–orbit coupling": 0.824}, "HSE06_valleys_above_conduction_edge_eV": {"Δ": [0.15, 0.15, 0.0], "L": [0.05, 0.06, 0.06, 0.05], "X": [0.27, 0.25, 0.14], "Γ": [0.44]}, "splitting_of_top_two_valence_bands_from_its_parents_under_this_strain_eV": 0.071, "small_cells_own_highest_level_above_the_valence_edge_eV": 0.003, "structure_before_relaxing": {"cell_A": [[7.99, 0.0, 0.0], [0.0, 7.99, 0.0], [0.0, 0.0, 11.141]], "symbols": ["Ge", "Ge", "Si", "Ge", "Si", "Ge", "Ge", "Ge", "Ge", "Ge", "Ge", "Ge", "Si", "Ge", "Ge", "Ge", "Ge", "Si", "Ge", "Ge", "Ge", "Ge", "Ge", "Ge", "Ge", "Ge", "Si", "Ge", "Ge", "Si", "Ge", "Ge"], "positions_A": [[0.0, 0.0, 0.696], [1.998, 0.0, 2.089], [1.998, 1.998, 3.482], [0.0, 1.998, 4.874], [0.0, 0.0, 6.267], [1.998, 0.0, 7.66], [1.998, 1.998, 9.052], [0.0, 1.998, 10.445], [0.0, 3.995, 0.696], [1.998, 3.995, 2.089], [1.998, 5.993, 3.482], [0.0, 5.993, 4.874], [0.0, 3.995, 6.267], [1.998, 3.995, 7.66], [1.998, 5.993, 9.052], [0.0, 5.993, 10.445], [3.995, 0.0, 0.696], [5.993, 0.0, 2.089], [5.993, 1.998, 3.482], [3.995, 1.998, 4.874], [3.995, 0.0, 6.267], [5.993, 0.0, 7.66], [5.993, 1.998, 9.052], [3.995, 1.998, 10.445], [3.995, 3.995, 0.696], [5.993, 3.995, 2.089], [5.993, 5.993, 3.482], [3.995, 5.993, 4.874], [3.995, 3.995, 6.267], [5.993, 3.995, 7.66], [5.993, 5.993, 9.052], [3.995, 5.993, 10.445]]}, "structure_after_relaxing": {"cell_A": [[7.99, 0.0, 0.0], [0.0, 7.99, 0.0], [0.0, 0.0, 11.143]], "symbols": ["Ge", "Ge", "Si", "Ge", "Si", "Ge", "Ge", "Ge", "Ge", "Ge", "Ge", "Ge", "Si", "Ge", "Ge", "Ge", "Ge", "Si", "Ge", "Ge", "Ge", "Ge", "Ge", "Ge", "Ge", "Ge", "Si", "Ge", "Ge", "Si", "Ge", "Ge"], "positions_A": [[-0.031, -0.001, 0.726], [1.993, 0.026, 2.118], [1.989, 2.001, 3.501], [0.019, 1.998, 4.898], [-0.001, 0.001, 6.255], [1.969, -0.005, 7.632], [1.989, 1.993, 9.048], [-0.013, 1.997, 10.454], [-0.0, 3.995, 0.709], [1.993, 3.968, 2.119], [1.988, 5.989, 3.502], [-0.036, 5.994, 4.898], [-0.029, 3.995, 6.27], [1.97, 4.0, 7.633], [1.99, 5.997, 9.048], [-0.004, 5.992, 10.453], [4.026, -0.001, 0.724], [5.997, -0.026, 2.117], [6.001, 1.971, 3.472], [3.976, 1.999, 4.852], [3.995, 0.001, 6.255], [6.021, 0.005, 7.632], [6.002, 2.025, 9.019], [4.008, 1.997, 10.44], [3.995, 3.995, 0.708], [5.997, 4.022, 2.118], [6.001, 6.019, 3.474], [4.029, 5.993, 4.852], [4.026, 3.995, 6.271], [6.02, 3.991, 7.632], [6.002, 5.966, 9.019], [4.0, 5.992, 10.44]]}}, "superlattice_before_relaxing": {"cell_A": [[7.99, 0.0, 0.0], [0.0, 7.99, 0.0], [0.0, 0.0, 33.275]], "symbols": ["Si", "Si", "Ge", "Ge", "Si", "Ge", "Si", "Si", "Si", "Ge", "Ge", "Ge", "Ge", "Ge", "Si", "Ge", "Ge", "Ge", "Ge", "Si", "Ge", "Ge", "Ge", "Ge", "Ge", "Ge", "Ge", "Ge", "Ge", "Ge", "Si", "Si", "Si", "Si", "Ge", "Ge", "Si", "Ge", "Ge", "Ge", "Ge", "Ge", "Ge", "Si", "Ge", "Ge", "Ge", "Ge", "Ge", "Ge", "Si", "Ge", "Si", "Ge", "Ge", "Ge", "Ge", "Ge", "Ge", "Ge", "Si", "Ge", "Ge", "Ge", "Ge", "Si", "Ge", "Ge", "Ge", "Ge", "Ge", "Ge", "Ge", "Ge", "Si", "Ge", "Ge", "Si", "Ge", "Ge", "Ge", "Ge", "Si", "Ge", "Ge", "Ge", "Ge", "Ge", "Ge", "Si", "Ge", "Ge", "Ge", "Ge", "Si", "Ge"], "positions_A": [[0.03, 0.026, 0.678], [1.975, 0.001, 2.035], [2.017, 1.966, 3.438], [0.004, 1.967, 4.86], [0.004, 7.984, 6.237], [1.97, 0.003, 7.625], [1.962, 1.994, 8.997], [0.031, 1.994, 10.377], [0.006, 3.969, 0.658], [1.97, 3.994, 2.042], [1.981, 6.024, 3.413], [0.009, 6.025, 4.854], [0.008, 4.004, 6.231], [1.997, 3.992, 7.648], [2.016, 5.997, 8.991], [0.005, 5.995, 10.357], [3.965, 7.96, 0.671], [6.017, 0.006, 2.03], [5.973, 1.992, 3.462], [3.99, 1.992, 4.825], [3.99, 0.027, 6.212], [6.018, 7.966, 7.603], [6.03, 1.989, 9.003], [3.965, 1.989, 10.327], [3.991, 4.025, 0.649], [6.021, 3.989, 2.036], [6.01, 5.997, 3.436], [3.987, 5.998, 4.815], [3.984, 3.968, 6.204], [5.99, 4.019, 7.623], [5.975, 6.001, 8.997], [3.991, 6.001, 10.307], [0.03, 0.026, 11.718], [1.975, 0.001, 13.075], [2.017, 1.966, 14.478], [0.004, 1.967, 15.9], [0.006, 3.969, 11.698], [1.97, 3.994, 13.082], [1.981, 6.024, 14.453], [0.009, 6.025, 15.894], [3.965, 7.96, 11.711], [6.017, 0.006, 13.07], [5.973, 1.992, 14.502], [3.99, 1.992, 15.865], [3.991, 4.025, 11.689], [6.021, 3.989, 13.076], [6.01, 5.997, 14.476], [3.987, 5.998, 15.855], [7.959, 7.989, 17.286], [1.993, 0.026, 18.678], [1.989, 2.001, 20.061], [0.019, 1.998, 21.458], [7.989, 0.001, 22.815], [1.969, 7.986, 24.192], [1.989, 1.993, 25.608], [7.977, 1.997, 27.014], [7.99, 3.995, 17.27], [1.993, 3.968, 18.679], [1.988, 5.989, 20.062], [7.955, 5.994, 21.458], [7.961, 3.995, 22.831], [1.97, 4.0, 24.193], [1.99, 5.997, 25.608], [7.987, 5.992, 27.013], [4.026, 7.989, 17.284], [5.997, 7.965, 18.677], [6.001, 1.971, 20.032], [3.976, 1.999, 21.412], [3.995, 0.001, 22.815], [6.021, 0.005, 24.192], [6.002, 2.025, 25.579], [4.008, 1.997, 27.0], [3.995, 3.995, 17.268], [5.997, 4.022, 18.678], [6.001, 6.019, 20.034], [4.029, 5.993, 21.412], [4.026, 3.995, 22.831], [6.02, 3.991, 24.192], [6.002, 5.966, 25.579], [4.0, 5.992, 27.0], [7.959, 7.989, 28.429], [1.993, 0.026, 29.821], [1.989, 2.001, 31.204], [0.019, 1.998, 32.601], [7.99, 3.995, 28.413], [1.993, 3.968, 29.822], [1.988, 5.989, 31.205], [7.955, 5.994, 32.602], [4.026, 7.989, 28.428], [5.997, 7.965, 29.82], [6.001, 1.971, 31.175], [3.976, 1.999, 32.555], [3.995, 3.995, 28.411], [5.997, 4.022, 29.821], [6.001, 6.019, 31.177], [4.029, 5.993, 32.555]]}, "superlattice_after_relaxing": {"cell_A": [[7.99, 0.0, 0.0], [0.0, 7.99, 0.0], [0.0, 0.0, 33.275]], "symbols": ["Si", "Si", "Ge", "Ge", "Si", "Ge", "Si", "Si", "Si", "Ge", "Ge", "Ge", "Ge", "Ge", "Si", "Ge", "Ge", "Ge", "Ge", "Si", "Ge", "Ge", "Ge", "Ge", "Ge", "Ge", "Ge", "Ge", "Ge", "Ge", "Si", "Si", "Si", "Si", "Ge", "Ge", "Si", "Ge", "Ge", "Ge", "Ge", "Ge", "Ge", "Si", "Ge", "Ge", "Ge", "Ge", "Ge", "Ge", "Si", "Ge", "Si", "Ge", "Ge", "Ge", "Ge", "Ge", "Ge", "Ge", "Si", "Ge", "Ge", "Ge", "Ge", "Si", "Ge", "Ge", "Ge", "Ge", "Ge", "Ge", "Ge", "Ge", "Si", "Ge", "Ge", "Si", "Ge", "Ge", "Ge", "Ge", "Si", "Ge", "Ge", "Ge", "Ge", "Ge", "Ge", "Si", "Ge", "Ge", "Ge", "Ge", "Si", "Ge"], "positions_A": [[0.025, 0.011, 0.698], [1.974, 0.003, 2.044], [2.013, 1.967, 3.445], [0.005, 1.967, 4.873], [0.005, 7.982, 6.244], [1.969, 0.002, 7.632], [1.96, 1.993, 9.002], [0.032, 1.994, 10.383], [-0.006, 3.986, 0.666], [1.967, 3.994, 2.043], [1.982, 6.024, 3.418], [0.009, 6.025, 4.859], [0.009, 4.005, 6.238], [1.996, 3.992, 7.656], [2.015, 5.997, 8.995], [0.006, 5.995, 10.36], [3.968, 7.991, 0.689], [6.016, 0.013, 2.05], [5.975, 1.993, 3.483], [3.987, 1.993, 4.832], [3.987, 0.028, 6.218], [6.018, 7.965, 7.606], [6.031, 1.989, 9.008], [3.963, 1.987, 10.329], [4.0, 3.997, 0.667], [6.023, 3.983, 2.058], [6.006, 5.998, 3.446], [3.984, 5.997, 4.824], [3.982, 3.968, 6.212], [5.99, 4.019, 7.628], [5.975, 6.0, 9.001], [3.989, 6.002, 10.306], [0.031, 0.025, 11.721], [1.976, 0.001, 13.078], [2.026, 1.963, 14.484], [-0.005, 1.985, 15.875], [0.007, 3.97, 11.702], [1.974, 3.993, 13.087], [1.984, 6.026, 14.459], [0.006, 6.005, 15.889], [3.964, 7.958, 11.712], [6.016, 0.004, 13.069], [5.964, 1.995, 14.491], [4.0, 1.986, 15.875], [3.989, 4.026, 11.686], [6.017, 3.99, 13.07], [6.007, 5.993, 14.474], [3.989, 6.002, 15.865], [7.964, 7.993, 17.308], [2.0, 0.031, 18.692], [1.99, 2.003, 20.067], [0.018, 2.0, 21.457], [7.989, -0.001, 22.808], [1.968, 7.985, 24.187], [1.99, 1.994, 25.604], [7.976, 1.998, 27.008], [7.995, 3.991, 17.268], [1.998, 3.963, 18.677], [1.992, 5.986, 20.059], [7.953, 5.992, 21.45], [7.96, 3.997, 22.827], [1.969, 4.0, 24.188], [1.991, 5.996, 25.604], [7.985, 5.992, 27.006], [4.021, 8.013, 17.281], [5.989, 7.969, 18.678], [6.0, 1.973, 20.032], [3.977, 2.0, 21.413], [3.996, 0.0, 22.811], [6.022, 0.005, 24.186], [6.003, 2.027, 25.57], [4.012, 1.998, 26.994], [3.99, 3.97, 17.245], [5.992, 4.018, 18.665], [5.997, 6.016, 20.025], [4.031, 5.992, 21.409], [4.028, 3.996, 22.829], [6.022, 3.992, 24.186], [6.004, 5.965, 25.57], [4.004, 5.992, 26.993], [7.957, 7.989, 28.419], [1.994, 0.026, 29.802], [1.991, 1.995, 31.182], [0.029, 1.989, 32.585], [7.989, 3.996, 28.407], [1.994, 3.968, 29.813], [1.986, 5.995, 31.186], [7.964, 6.003, 32.599], [4.03, 7.989, 28.418], [5.998, 7.964, 29.812], [6.001, 1.965, 31.171], [3.969, 1.991, 32.541], [3.998, 3.995, 28.407], [5.998, 4.024, 29.823], [6.006, 6.025, 31.177], [4.023, 6.003, 32.541]]}, "run_times": ["r²SCAN+rVV10 relaxation of a strained layer in VASP, 2 runs (32 atoms): 1,365 to 2,199 s each on 16 vCPUs (AMD EPYC).", "r²SCAN and HSE06 levels of a strained layer in VASP, 2 runs (32 atoms): 2,343 to 2,738 s each on 16 vCPUs (AMD EPYC, Intel Xeon).", "r²SCAN levels of a strained layer, without and with spin–orbit coupling, in VASP, 2 runs (32 atoms): 816 to 821 s each on 16 vCPUs (AMD EPYC, Intel Xeon).", "r²SCAN relaxation of the superlattice in VASP (96 atoms): 1,803 s on 60 vCPUs (AMD EPYC)."]}